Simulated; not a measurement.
{"formula": "VN3S2Cl2", "space_group": "P-1", "property": "spin–orbit splittings at the band edges", "method": {"name": "r²SCAN with spin–orbit coupling", "program": "dft", "known_error": "In our tests on 11 semiconductors with no atom heavier than tellurium, r²SCAN's split-off energies were typically 5% under the measured ones (in Carrier and Wei, arXiv:cond-mat/0403409), while its gaps are usually too narrow, and its spin splittings have had only one test against measurement (Sakano et al., arXiv:1205.3005)."}, "notes": ["The bands, and so the gap, were made self-consistent with spin–orbit coupling, with no atom moved.", "The crystal has an inversion, which with time reversal keeps every level twofold, so no band's spins are split.", "Coordinates of k are in the reciprocal axes of the conventional cell."], "caution": "The crystal's structure or ground state is in some doubt; see the notes after the results.", "structure": {"cell": {"a": 5.635, "b": 6.852, "c": 7.698, "alpha": 95.36, "beta": 98.79, "gamma": 96.97}, "sites": [["V", "2i", 0.2362, 0.1533, 0.4793], ["N", "2i", 0.0113, 0.741, 0.928], ["N", "2i", 0.0663, 0.9232, 0.6441], ["N", "2i", 0.3426, 0.3051, 0.3365], ["S", "2i", 0.1845, 0.879, 0.8341], ["S", "2i", 0.26, 0.3641, 0.1457], ["Cl", "2i", 0.1826, 0.3814, 0.6927], ["Cl", "2i", 0.3788, 0.8718, 0.3272]], "relaxed_in": "r²SCAN+rVV10", "starting_structure": "a measured one from the Crystallography Open Database"}, "values": {"r²SCAN_gap_without_the_coupling_eV": 0.81, "r²SCAN_gap_with_the_coupling_eV": 0.81, "valence_top_at": "zone-boundary point k = (0.5, 0, 0)", "conduction_bottom_at": "zone-boundary point k = (0.5, 0, −0.5)", "valence_spin_splitting_meV": 0, "valence_spin_splitting_coefficient_α_eV_Å": 0, "conduction_spin_splitting_meV": 0, "conduction_spin_splitting_coefficient_α_eV_Å": 0}, "ground_state": {"method": "r²SCAN+rVV10", "program": "dft", "energy_above_hull_meV_per_atom": 322, "magnetic_order": "none"}, "notes_on_the_results": {"notes": ["Without the coupling, neither edge is a threefold level that lies clear of the other bands, so no split-off energy is given.", "The remaining notes are on the crystal's structure and ground state.", "At its size, the gap in r²SCAN+rVV10 is typically 20 to 40% too narrow, by our tests, and can be under half the real one."]}, "run_times": {"this_property": ["r²SCAN single point (16 atoms, 36 k-points): 10 s on 4 vCPUs (AMD EPYC).", "r²SCAN single point (16 atoms, 144 k-points): 10 s on 16 vCPUs (AMD EPYC).", "r²SCAN single point with band energies, 2 runs (16 atoms, 90 k-points): 12 s (bands at 245 k-points) and 13 s (bands at 60 k-points) on 16 vCPUs (AMD EPYC).", "r²SCAN+SOC single point with band energies (16 atoms, 60 k-points, with a search for the band edges over many further k-points): 18 s on 16 vCPUs (AMD EPYC).", "Together these used 15 vCPU-minutes."]}}